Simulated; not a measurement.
{"material": "amorphous SiO₂/largely crystalline HfO₂ with an oxide layer of 75% B and 25% Zr", "family": "dipole layers between amorphous silica and largely crystalline hafnia", "design": {"dopant": "B", "codopant": "Zr", "share": 25}, "added_cations_1e14_per_cm2": {"B": 5.44, "Zr": 1.81}, "method": "Learned potentials made this structure. NEP89 quenched the two films, and PET-MAD relaxed them, and then, with every mass set to 25 u, melted the middle of the stack at 5000 K, held it at 3200 K for 4.5 ps, cooled it to 1400 K in 9 ps and then to 100 K, and relaxed it. r²SCAN at 500 eV (PAW, Γ point, dipole correction) then relaxed it for up to 12 steps, towards 0.12 eV/Å. Atoms tagged 0 stayed where the potentials put them, and those tagged 2 moved as one body. The undoped stacks' and crystalline oxides' values were calculated beforehand in the DFT code, with the same PAW files. A threshold shift is the vacuum step of a blank, which is the same stack with a layer of HfO₂, less this stack's.", "check_against_measurements": "This method missed its check: for six elements, differences between mean shifts were 0.32 V off, where 0.25 was allowed and predicting no change gives 0.44. That supports a large change's direction, and not its size. The other quantities are unchecked. No measured shift was compared for B. No measured shift was compared for Zr.", "limits": "There is no silicon channel, gate metal or fixed charge, and the layer was put at the interface by hand. The potentials have no explicit long-range electrostatics. PET-MAD's energies favour large dipoles more than r²SCAN's do, so it probably exaggerates differences between layers. The slab's free faces can set its gap. The melt's height is fixed by an assumed volume for each oxide, which the added thickness mostly repeats.", "note": "This is one small glass. Its step scatters from glass to glass by 0.6 to 1.2 V, depending on the layer, so only the mean of many is a prediction. A state's shares are as the DFT code divides it among the atoms, and another division would give other shares.", "zero_of_the_shifts": "The blank only adds HfO₂ to HfO₂, which should shift nothing, yet its vacuum step lies 0.26 ± 0.05 V from that of the stack with no layer, for an unknown cause. So the zero of these shifts is unsure by about that much, and those from the blank were mostly more negative than the measured ones. This layer's mean shift is negative from the blank and positive from the stack with no layer, so the calculation doesn't show which way it moves a threshold.", "threshold_shift_of_all_cells_V": {"mean": -0.006, "standard_error": 0.083, "cells": 126, "mean_from_the_stack_with_no_layer": 0.252}, "r2SCAN": {"vacuum_step_hafnia_less_silica_eV": -1.669, "slab_gap_eV": 3.986, "highest_filled_state_shares": {"Si": 0.0, "O": 0.94, "Hf": 0.02, "B": 0.03, "Zr": 0.01}, "lowest_empty_state_shares": {"Si": 0.0, "O": 0.43, "Hf": 0.57, "B": 0.0, "Zr": 0.0}, "threshold_shift_V": -0.352, "largest_force_left_eV_per_angstrom": 0.048, "dopants": {"B": {"effective_coordination_number": 3.12, "oxygen_bond_angstrom": 1.389, "share_of_its_oxygens_on_Si": 0.18, "share_of_its_oxygens_on_Hf": 0.65}, "Zr": {"effective_coordination_number": 4.49, "oxygen_bond_angstrom": 2.036, "share_of_its_oxygens_on_Si": 0.36, "share_of_its_oxygens_on_Hf": 0.64}}, "Si_O_Si_bridges": 44, "oxygens_on_one_Si": 8, "O_O_bonds": 0}, "structure_from_the_learned_potentials": {"cell_angstrom": [10.5, 10.5, 29.0], "elements": "Si O O Si O O Si O O O O O O O O O O O Si Si O Si O O O O Si Si O O Si O O Si Si O Si O Si Si O O O O Si Si O O O O O O O Si Si O O O Si Si Si O O Si O O O Si O O O Si O Hf Hf O Hf O O O Hf O O Hf O O O O O O Hf Hf Hf O O O O Hf O Hf Hf O O Hf Hf O O Hf O Hf Hf O Hf O Hf O Hf O O O O O Hf O O Hf O O O Hf O O O O O O O O O O O Hf O Hf B O O O O O B O O O O B B Zr Zr B O B O O O", "tags": "110110010111001001101111011001000100010100000111100100100011011010001010111222122112212221121211222211121221122221121111221122121121211221221112111111111111111111111", "positions_angstrom": [[4.175, 9.814, 11.612], [3.571, 6.843, 9.837], [6.627, 9.704, 5.585], [8.759, 2.741, 12.184], [7.658, 6.609, 12.338], [6.718, 4.893, 7.779], [4.509, 2.993, 8.492], [5.889, 2.919, 9.345], [7.6, 8.615, 7.877], [9.834, 2.225, 13.278], [5.273, 5.878, 11.569], [7.141, 10.025, 10.205], [5.556, 5.339, 5.442], [1.045, 4.351, 6.102], [4.164, 9.75, 10.004], [8.348, 3.036, 8.442], [1.243, 9.675, 5.716], [7.411, 4.852, 10.304], [1.143, 6.114, 11.406], [0.204, 8.68, 6.492], [4.173, 8.253, 12.06], [7.063, 0.047, 11.761], [2.851, 0.112, 12.051], [0.91, 7.3, 10.315], [4.457, 6.346, 7.561], [7.707, 1.53, 11.871], [3.947, 6.783, 11.407], [7.862, 9.688, 6.662], [9.864, 2.401, 6.405], [0.968, 4.689, 10.65], [4.021, 10.445, 8.601], [7.293, 3.114, 5.994], [2.915, 6.08, 5.468], [0.563, 3.196, 10.115], [3.371, 5.82, 8.624], [4.822, 3.277, 6.912], [7.117, 3.914, 9.022], [9.552, 3.048, 10.777], [1.555, 5.878, 6.358], [6.793, 6.155, 11.06], [3.652, 4.265, 9.041], [3.831, 10.454, 5.481], [1.917, 5.953, 7.939], [3.85, 1.557, 8.691], [6.113, 4.17, 6.44], [1.365, 0.48, 11.521], [6.734, 7.397, 10.015], [8.041, 3.985, 12.953], [5.476, 0.104, 12.137], [1.891, 1.73, 6.334], [5.171, 9.845, 7.62], [1.376, 1.969, 10.845], [8.015, 0.734, 7.15], [0.844, 2.901, 6.839], [7.741, 4.481, 14.507], [9.223, 9.119, 5.984], [2.683, 10.059, 7.766], [0.941, 3.118, 8.452], [0.208, 8.628, 9.695], [7.632, 8.64, 9.504], [2.395, 0.167, 6.279], [2.634, 6.113, 12.056], [0.194, 6.484, 12.709], [8.362, 2.306, 6.971], [0.85, 9.928, 10.408], [4.749, 7.971, 5.562], [0.517, 7.113, 6.101], [4.431, 6.442, 5.947], [9.146, 8.425, 10.041], [0.293, 8.938, 8.099], [0.454, 0.222, 12.847], [5.069, 9.499, 6.021], [6.597, 1.908, 17.658], [6.853, 1.716, 19.544], [0.119, 9.59, 16.006], [3.729, 9.059, 21.739], [4.846, 7.31, 22.028], [6.211, 0.308, 23.5], [7.654, 10.348, 19.433], [3.727, 5.564, 21.74], [4.844, 0.309, 22.025], [6.168, 4.814, 14.735], [9.441, 5.158, 18.163], [7.51, 9.053, 23.129], [3.729, 2.061, 21.738], [10.081, 3.801, 19.982], [8.979, 5.556, 21.74], [6.255, 2.053, 21.542], [8.654, 0.303, 23.55], [7.676, 3.856, 19.352], [9.287, 9.19, 18.826], [2.261, 9.058, 23.132], [0.644, 5.619, 19.404], [3.405, 3.811, 23.552], [10.21, 8.161, 14.299], [5.081, 3.574, 19.86], [8.654, 3.802, 23.549], [4.843, 3.812, 22.026], [8.658, 7.305, 23.556], [7.506, 2.053, 23.126], [3.608, 3.332, 18.366], [2.199, 6.738, 19.069], [1.801, 3.952, 18.912], [2.258, 2.06, 23.128], [2.889, 10.408, 17.129], [0.962, 3.81, 23.502], [8.98, 9.053, 21.739], [2.004, 8.57, 19.616], [6.548, 1.002, 15.15], [10.098, 7.305, 22.031], [10.094, 3.805, 22.026], [1.009, 9.048, 21.548], [7.509, 5.554, 23.129], [0.988, 9.431, 18.217], [5.91, 9.071, 19.217], [3.41, 7.312, 23.558], [0.617, 2.054, 19.244], [4.308, 0.626, 15.998], [8.289, 3.351, 15.528], [10.251, 0.374, 19.933], [6.257, 9.051, 21.544], [6.217, 7.305, 23.502], [6.009, 5.403, 19.319], [5.259, 7.251, 19.923], [6.212, 3.808, 23.5], [2.258, 5.56, 23.131], [3.922, 3.546, 16.465], [1.005, 2.053, 21.544], [9.416, 2.593, 18.147], [4.87, 5.25, 16.202], [6.256, 5.555, 21.543], [1.664, 6.795, 14.577], [1.006, 5.554, 21.546], [2.482, 1.509, 18.51], [3.701, 6.774, 15.734], [3.404, 0.311, 23.55], [8.978, 2.052, 21.736], [5.255, 0.448, 19.904], [0.967, 7.304, 23.507], [0.963, 0.31, 23.501], [7.266, 7.942, 15.619], [8.385, 6.581, 17.014], [7.748, 7.791, 18.694], [10.094, 0.304, 22.026], [9.001, 3.843, 18.83], [10.332, 7.488, 19.914], [9.821, 7.931, 17.08], [5.549, 9.402, 14.935], [8.548, 5.883, 14.97], [5.884, 9.042, 17.238], [10.1, 0.94, 13.644], [6.598, 5.667, 17.374], [9.531, 0.398, 14.756], [2.196, 8.676, 15.939], [4.332, 5.269, 18.243], [0.566, 7.138, 13.881], [5.432, 0.258, 15.341], [8.047, 1.572, 16.313], [8.221, 7.814, 13.737], [2.552, 7.439, 15.452], [3.636, 9.281, 18.755], [6.204, 8.778, 15.959], [1.312, 0.617, 16.217], [7.789, 9.462, 12.739], [9.118, 10.403, 17.188]]}, "structure_after_r2SCAN": {"cell_angstrom": [10.5, 10.5, 29.0], "elements": "Si O O Si O O Si O O O O O O O O O O O Si Si O Si O O O O Si Si O O Si O O Si Si O Si O Si Si O O O O Si Si O O O O O O O Si Si O O O Si Si Si O O Si O O O Si O O O Si O Hf Hf O Hf O O O Hf O O Hf O O O O O O Hf Hf Hf O O O O Hf O Hf Hf O O Hf Hf O O Hf O Hf Hf O Hf O Hf O Hf O O O O O Hf O O Hf O O O Hf O O O O O O O O O O O Hf O Hf B O O O O O B O O O O B B Zr Zr B O B O O O", "tags": "110110010111001001101111011001000100010100000111100100100011011010001010111222122112212221121211222211121221122221121111221122121121211221221112111111111111111111111", "positions_angstrom": [[4.247, 9.789, 11.601], [3.575, 6.856, 9.823], [6.627, 9.704, 5.585], [8.853, 2.665, 12.106], [7.673, 6.552, 12.301], [6.718, 4.893, 7.779], [4.509, 2.993, 8.492], [5.885, 2.929, 9.35], [7.6, 8.615, 7.877], [9.937, 2.164, 13.194], [5.283, 5.843, 11.521], [7.175, 10.016, 10.168], [5.556, 5.339, 5.442], [1.045, 4.351, 6.102], [4.202, 9.744, 9.995], [8.348, 3.036, 8.442], [1.243, 9.675, 5.716], [7.449, 4.848, 10.284], [1.173, 6.043, 11.366], [0.204, 8.68, 6.492], [4.218, 8.229, 12.045], [7.134, 0.002, 11.731], [2.94, 0.106, 12.053], [0.897, 7.211, 10.27], [4.457, 6.346, 7.561], [7.786, 1.473, 11.83], [3.97, 6.77, 11.384], [7.862, 9.688, 6.662], [9.864, 2.401, 6.405], [1.048, 4.607, 10.646], [4.021, 10.445, 8.601], [7.293, 3.114, 5.994], [2.915, 6.08, 5.468], [0.63, 3.133, 10.09], [3.371, 5.82, 8.624], [4.822, 3.277, 6.912], [7.117, 3.914, 9.022], [9.619, 2.966, 10.698], [1.555, 5.878, 6.358], [6.8, 6.135, 11.025], [3.652, 4.265, 9.041], [3.831, 10.454, 5.481], [1.917, 5.953, 7.939], [3.85, 1.557, 8.691], [6.113, 4.17, 6.44], [1.464, 0.42, 11.474], [6.753, 7.39, 10.002], [8.16, 3.935, 12.819], [5.557, 0.055, 12.131], [1.891, 1.73, 6.334], [5.171, 9.845, 7.62], [1.449, 1.896, 10.786], [8.015, 0.734, 7.15], [0.844, 2.901, 6.839], [7.85, 4.4, 14.36], [9.223, 9.119, 5.984], [2.683, 10.059, 7.766], [0.941, 3.118, 8.452], [0.241, 8.577, 9.682], [7.663, 8.624, 9.494], [2.395, 0.167, 6.279], [2.655, 6.108, 12.031], [0.206, 6.36, 12.662], [8.362, 2.306, 6.971], [0.972, 9.83, 10.39], [4.749, 7.971, 5.562], [0.517, 7.113, 6.101], [4.431, 6.442, 5.947], [9.176, 8.414, 10.041], [0.293, 8.938, 8.099], [0.536, 0.146, 12.777], [5.069, 9.499, 6.021], [6.688, 1.696, 17.428], [6.954, 1.509, 19.307], [0.248, 9.454, 15.872], [3.858, 8.821, 21.489], [4.975, 7.073, 21.777], [6.34, 0.07, 23.25], [7.758, 10.149, 19.234], [3.856, 5.326, 21.489], [4.973, 0.072, 21.775], [6.279, 4.741, 14.535], [9.544, 4.941, 17.947], [7.638, 8.815, 22.878], [3.858, 1.824, 21.487], [10.204, 3.552, 19.73], [9.108, 5.319, 21.489], [6.384, 1.816, 21.291], [8.782, 0.066, 23.3], [7.799, 3.632, 19.129], [9.382, 8.999, 18.641], [2.39, 8.82, 22.882], [0.761, 5.385, 19.143], [3.534, 3.574, 23.301], [10.342, 8.086, 14.187], [5.2, 3.327, 19.607], [8.782, 3.564, 23.299], [4.972, 3.574, 21.775], [8.787, 7.068, 23.306], [7.635, 1.815, 22.876], [3.725, 3.122, 18.098], [2.283, 6.519, 18.751], [1.906, 3.719, 18.636], [2.387, 1.822, 22.877], [3.07, 10.223, 16.91], [1.091, 3.572, 23.251], [9.109, 8.815, 21.488], [2.114, 8.332, 19.36], [6.703, 0.854, 14.921], [10.226, 7.067, 21.781], [10.222, 3.567, 21.776], [1.138, 8.811, 21.298], [7.638, 5.316, 22.878], [1.099, 9.242, 18.001], [6.013, 8.852, 19.002], [3.539, 7.074, 23.308], [0.754, 1.825, 18.965], [4.442, 0.48, 15.744], [8.35, 3.249, 15.377], [10.374, 0.167, 19.692], [6.386, 8.814, 21.294], [6.346, 7.068, 23.251], [6.117, 5.176, 19.084], [5.364, 7.022, 19.682], [6.341, 3.57, 23.249], [2.387, 5.322, 22.881], [4.017, 3.385, 16.202], [1.134, 1.816, 21.293], [9.52, 2.382, 17.888], [4.965, 5.092, 15.99], [6.385, 5.317, 21.293], [1.701, 6.595, 14.529], [1.135, 5.316, 21.295], [2.654, 1.296, 18.313], [3.824, 6.641, 15.53], [3.533, 0.073, 23.3], [9.107, 1.815, 21.485], [5.353, 0.232, 19.662], [1.096, 7.067, 23.256], [1.092, 0.072, 23.251], [7.371, 7.79, 15.476], [8.499, 6.403, 16.844], [7.835, 7.603, 18.5], [10.223, 0.066, 21.776], [9.12, 3.622, 18.598], [10.443, 7.247, 19.675], [9.928, 7.753, 16.894], [5.704, 9.255, 14.71], [8.693, 5.77, 14.818], [5.95, 8.906, 17.028], [10.201, 0.881, 13.559], [6.71, 5.474, 17.164], [9.642, 0.331, 14.668], [2.332, 8.536, 15.747], [4.437, 5.059, 18.024], [0.63, 6.998, 13.823], [5.58, 0.119, 15.103], [8.184, 1.433, 16.114], [8.338, 7.754, 13.629], [2.651, 7.278, 15.298], [3.743, 9.053, 18.529], [6.305, 8.632, 15.763], [1.453, 0.472, 16.08], [7.904, 9.411, 12.661], [9.206, 10.21, 17.02]]}, "run_times": ["melt and quench of 2 cells with the learned potential PET-MAD, 64 runs (165 atoms): 2,003 to 8,393 s each on 4 vCPUs (AMD EPYC, Intel Xeon).", "r²SCAN relaxation, 128 runs (165 atoms): 113 to 844 s each on 16 vCPUs (AMD EPYC, Intel Xeon).", "HSE06 single point, 4 runs (165 atoms): 447 to 680 s each on 16 vCPUs (AMD EPYC, Intel Xeon)."]}